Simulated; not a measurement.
{"formula": "YPtSi", "space_group": "Pnma", "property": "orbital make-up of the electronic states", "method": {"name": "r²SCAN, with Löwdin's projections of the states", "program": "our DFT code", "known_error": "In our tests on 61 crystals, our DFT code and VASP agreed within 0.05 eV on a centre and 1 point on a share nine times in ten, but another choice of orbitals often changes a share by 10 to 60% of itself, and typically moves a centre by 0.1 eV, or by 0.3 for an early metal's d and 0.7 for a metal's p."}, "notes": ["Our DFT code projects the states on free atoms' orbitals, made orthogonal by Löwdin's method, and our own script averages over energy, so counts and shares are approximate.", "A shell's centre is the mean energy of the middle 80% of its filled states, over all its element's atoms, and its marks are the means around their 10% and 90% points. Its count includes its share of the bonds, so a formally empty shell has one too.", "Energies are from the Fermi level, and states are counted down to −12 eV, or −17 for Y 4d and Si 3p. A shell may have gaps between its marks, so its centre is a mean and needn't be a level. Weight in a distant band can pull a mark far out, and the centre too.", "Densities of states are of both spins, and are converged to about 5%, except beside narrow peaks and in dips. Those at the Fermi level are averaged over about 0.1 eV, so beside a steep edge they take in its tail.", "The rest of the states lies in shells that aren't named, such as most elements' outer s, or in no orbital, as between the atoms. Most metals' empty p shells aren't projected on, so their neighbours' counts and shares take in part of that weight.", "The d shell of Y is wide enough to take in part of the neighbours' states, so its weight in the filled states and at the Fermi level can be too high.", "These states are calculated without spin–orbit coupling, which would split Pt 5d.", "The remaining notes are on the crystal's structure and ground state.", "A real form can lie above another if it is made at high pressure or temperature. DFT can also misrank two forms, as r²SCAN puts rutile above anatase, and hcp Co above bcc."], "caution": "The crystal's structure or ground state is in some doubt; see the notes after the results.", "values": {"filled_shells": {"Y 4d": {"electrons_per_atom": 2.1, "centre_eV": -2.93, "lower_mark_eV": -7.5, "upper_mark_eV": -0.4}, "Pt 5d": {"electrons_per_atom": 8.9, "centre_eV": -3.98, "lower_mark_eV": -5.4, "upper_mark_eV": -2.2}, "Si 3p": {"electrons_per_atom": 3.0, "centre_eV": -3.34, "lower_mark_eV": -5.9, "upper_mark_eV": -0.6}}, "states_at_the_fermi_level_per_eV_per_atom": 0.41, "mean_states_per_eV_per_atom_in_ranges_from_the_fermi_level": {"−1.5 to 0 eV": 0.56, "−0.3 to 0 eV": 0.44, "0 to 0.3 eV": 0.34, "0 to 1.5 eV": 0.43}, "shares_at_the_fermi_level_percent": {"Y 4d": 40, "Si 3p": 30, "Pt 5d": 19, "the rest": 12}, "states_at_the_fermi_level_per_eV_per_atom_of_its_element": {"Y 4d": 0.48, "Pt 5d": 0.23, "Si 3p": 0.36}}, "structure": {"cell": {"a": 7.013, "b": 4.278, "c": 7.45}, "sites": [["Y", "4c", 0.0032, 0.25, 0.2018], ["Pt", "4c", 0.3006, 0.25, 0.916], ["Si", "4c", 0.187, 0.25, 0.5881]], "relaxed_in": "r²SCAN", "starting_structure": "a calculated one from the Materials Project"}, "ground_state": {"method": "r²SCAN", "program": "our DFT code", "energy_above_hull_meV_per_atom": 8, "magnetic_order": "none"}, "notes_on_the_results": {"notes": ["Within 1.5 eV of the Fermi level the density of states, per eV and atom and averaged over about 0.1 eV, is highest (0.94) at +1.25 eV. Within 1.5 eV of the Fermi level it is lowest (0.23) at +0.75 eV.", "The remaining notes are on the crystal's structure and ground state.", "The crystal lies 8 meV per atom above another structure of this formula, one built by analogy with a form of YPdSi, in space group Pmmn."]}, "run_times": {"this_property": ["Our DFT code, r²SCAN single point with density of states (12 atoms, 200 k-points, 1,350-point k-mesh for the density of states): 41 s on 16 vCPUs (Intel Xeon)."]}}